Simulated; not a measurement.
{"formula": "BaBi6O4(PO4)4", "space_group": "P-1", "property": "Bader charges", "method": {"name": "r²SCAN, with Bader's analysis of the density", "program": "our DFT code", "known_error": "In our tests on over 100 crystals, our DFT code's and VASP's mean charges of an element differed by 0.01 e in the median, and by about 0.3 e at most, in perchlorates, where our DFT code's match a calculation with all the electrons."}, "notes": ["Sites are numbered by element in the order of the structure's list, and are given only where an element's atoms differ by 0.05 e or more.", "A Bader charge is not an oxidation state: in a salt it's usually smaller, and in an alloy it also counts how the atoms share the space.", "Our own script averages the atoms' charges, and gives any maximum of the density on a bond between two like atoms of a non-metal or metalloid to those atoms.", "The values leave out spin–orbit coupling.", "The remaining notes are on the crystal's structure and ground state.", "With spin–orbit coupling a gap in r²SCAN is usually too narrow, so it needn't be nearer the real one than the gap without."], "values": {"mean_charges_e": {"Ba": 1.65, "Bi": 2.06, "P": 3.86, "O": -1.47}, "charges_of_unlike_sites_e": {"Bi1": 2.04, "Bi2": 2.04, "Bi3": 2.11, "O1": -1.54, "O2": -1.54, "O3": -1.56, "O4": -1.51, "O5": -1.53, "O6": -1.23, "O7": -1.55, "O8": -1.51, "O9": -1.23, "O10": -1.52}, "mean_basin_volumes_Å3": {"Ba": 22.1, "Bi": 18.3, "P": 2.8, "O": 14.6}}, "structure": {"cell": {"a": 7.075, "b": 7.676, "c": 9.205, "alpha": 107.59, "beta": 92.55, "gamma": 111.82}, "sites": [["Ba", "1a", 0, 0, 0], ["Bi", "2i", 0.2011, 0.6923, 0.6705], ["Bi", "2i", 0.3268, 0.1181, 0.5082], ["Bi", "2i", 0.4378, 0.7902, 0.0833], ["P", "2i", 0.0441, 0.2714, 0.7541], ["P", "2i", 0.3533, 0.408, 0.2632], ["O", "2i", 0.041, 0.7796, 0.4182], ["O", "2i", 0.1332, 0.8209, 0.1644], ["O", "2i", 0.1386, 0.2836, 0.2879], ["O", "2i", 0.1507, 0.5006, 0.8328], ["O", "2i", 0.1985, 0.1718, 0.7582], ["O", "2i", 0.3304, 0.902, 0.8994], ["O", "2i", 0.3634, 0.3384, 0.0897], ["O", "2i", 0.3925, 0.6314, 0.3204], ["O", "2i", 0.4411, 0.9676, 0.6326], ["O", "2i", 0.4828, 0.6243, 0.6434]], "relaxed_in": "r²SCAN", "starting_structure": "a measured one from the Crystallography Open Database"}, "ground_state": {"method": "r²SCAN", "program": "our DFT code", "energy_above_hull_meV_per_atom": 0, "magnetic_order": "none"}, "notes_on_the_results": {"notes": ["The remaining notes are on the crystal's structure and ground state.", "Without spin–orbit coupling, a wide gap in r²SCAN of an oxide of Bi is typically within about 10% of the measured edge of absorption."]}, "run_times": {"this_property": ["Our DFT code, r²SCAN single point with Bader charges (31 atoms, 100 k-points): 37 s on 16 vCPUs (AMD EPYC)."]}}